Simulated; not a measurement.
{"formula": "Ag3SnF8", "space_group": "C222", "property": "orbital make-up of the electronic states", "method": {"name": "r²SCAN, with Löwdin's projections of the states", "program": "our DFT code", "known_error": "In our tests on 61 crystals, our DFT code and VASP agreed within 0.05 eV on a centre and 1 point on a share nine times in ten, but another choice of orbitals often changes a share by 10 to 60% of itself, and typically moves a centre by 0.1 eV, or by 0.3 for an early metal's d and 0.7 for a metal's p."}, "notes": ["Our DFT code projects the states on free atoms' orbitals, made orthogonal by Löwdin's method, and our own script averages over energy, so counts and shares are approximate.", "A shell's centre is the mean energy of the middle 80% of its filled states, over all its element's atoms, and its marks are the means around their 10% and 90% points. Its count includes its share of the bonds, so a formally empty shell has one too.", "What a shell has below the lowest energy that is counted, as in the 2s bands of N, O and F, is left out, so its count can be short.", "Energies are from the Fermi level, and states are counted down to −12 eV, or −17 for Sn 5s. A shell may have gaps between its marks, so its centre is a mean and needn't be a level. Weight in a distant band can pull a mark far out, and the centre too.", "Densities of states are of both spins, and are converged to about 5%, except beside narrow peaks and in dips. Those at the Fermi level are averaged over about 0.1 eV, so beside a steep edge they take in its tail.", "The rest of the states lies in shells that aren't named, such as most elements' outer s, or in no orbital, as between the atoms. Most metals' empty p shells aren't projected on, so their neighbours' counts and shares take in part of that weight.", "These states are calculated without spin–orbit coupling, which would split Sn 5p.", "The remaining notes are on the crystal's structure and ground state.", "Without a U, r²SCAN can turn an insulating oxide or halide with moments into a metal.", "r²SCAN can give a metal moments that are too large, or that the real one lacks, and can choose the wrong order."], "caution": "The crystal's structure or ground state is in some doubt; see the notes after the results.", "structure": {"cell": {"a": 5.629, "b": 10.987, "c": 6.924}, "sites": [["Ag", "2a", 0, 0, 0], ["Ag", "4k", 0.25, 0.25, 0.7625], ["Sn", "2d", 0, 0, 0.5], ["F", "4g", 0, 0.193, 0], ["F", "4h", 0, 0.1826, 0.5], ["F", "8l", 0.2402, 0.0126, 0.7056]], "relaxed_in": "r²SCAN", "starting_structure": "a calculated one from the Alexandria database"}, "values": {"filled_shells": {"Ag 4d": {"electrons_per_atom": 9.7, "centre_eV": -1.84, "lower_mark_eV": -4.2, "upper_mark_eV": -0.9}, "Sn 5s": {"electrons_per_atom": 0.5, "centre_eV": -8.06, "lower_mark_eV": -8.1, "upper_mark_eV": -8.0}, "Sn 5p": {"electrons_per_atom": 0.7, "centre_eV": -5.85, "lower_mark_eV": -6.1, "upper_mark_eV": -4.1}, "F 2p": {"electrons_per_atom": 5.6, "centre_eV": -4.37, "lower_mark_eV": -5.9, "upper_mark_eV": -2.6}}, "states_at_the_fermi_level_per_eV_per_atom": 0.44, "mean_states_per_eV_per_atom_in_ranges_from_the_fermi_level": {"−1.5 to 0 eV": 0.68, "−0.3 to 0 eV": 0.32, "0 to 0.3 eV": 0.26, "0 to 1.5 eV": 0.056}, "shares_at_the_fermi_level_percent": {"Ag 4d": 65, "F 2p": 31, "the rest": 4}, "states_at_the_fermi_level_per_eV_per_atom_of_its_element": {"Ag 4d": 1.15, "Sn 5s": 0.005, "Sn 5p": 0.004, "F 2p": 0.2}}, "ground_state": {"method": "r²SCAN", "program": "our DFT code", "energy_above_hull_meV_per_atom": 69, "magnetic_order": "ferromagnetic", "kind_of_order_is_decided_in_this_method": false}, "notes_on_the_results": {"notes": ["Within 1.5 eV of the Fermi level the density of states, per eV and atom and averaged over about 0.1 eV, is highest (1.64) at −1.35 eV. It stays above half of that from −2.23 to −1.07 eV, which reaches beyond those 1.5 eV. Within 1.5 eV of the Fermi level it is lowest (0.000) at +1.20 eV.", "The remaining notes are on the crystal's structure and ground state.", "The magnetic order is undecided, since the lowest states are too close to rank with confidence."]}, "run_times": {"this_property": ["Our DFT code, r²SCAN single point with density of states (12 atoms, 245 k-points, 1,690-point k-mesh for the density of states, spin-polarised): 1.8 min on 16 vCPUs (AMD EPYC)."]}}